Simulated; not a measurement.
{"formula": "TiNBr", "space_group": "Pmmn", "property": "Seebeck coefficient against doping and temperature", "of": {"carriers": "electrons"}, "method": {"name": "Boltzmann equation at a constant relaxation time, on r²SCAN's bands with spin–orbit coupling and without rVV10", "program": "The DFT code and BoltzTraP2 26.3.1", "known_error": "In our tests on 18 doped crystals with gaps under 1 eV in r²SCAN, it missed 76 measured coefficients by 24 μV/K in the median, and nine in ten by under 100. Our checks add no k-points between the lines that a note describes, so a value can occasionally be off by several times what they show, above all where many bands cross near an edge, as in a supercell."}, "notes": ["Each mass is that of one parabolic band with as many electrons and the same conductivity or Seebeck coefficient. Those are of the electrons alone, and count the undoped crystal's own among them.", "While one sign of carrier conducts, the coefficient depends on how the relaxation time changes with energy, and not on its length. The second set of values has scattering in proportion to the density of states, which in doped crystals missed measurements by more, nearly always falling short, and sometimes had the wrong sign.", "The highest power factor is sought among the dopings of 10¹⁷ to 10²¹ per cm³ that give the coefficient the carriers' own sign, and leave the Fermi level within 0.5 eV of the gap.", "Doping only moves the Fermi level in the static crystal's bands, which is crude at 10²¹ per cm³. Phonon drag and polarons are left out, and whether the crystal can be so doped or so heated isn't calculated."], "caution": "Some of these results are doubtful; see the notes after them.", "values": {"net_doping_per_cm3": [1e+18, 1e+19, 1e+20, 1e+21], "seebeck_coefficient_microvolt_per_K": {"300 K": [-477, -279, -91, -11], "600 K": [-538, -340, -146, -23], "900 K": [-428, -375, -182, -39]}, "seebeck_coefficient_with_scattering_by_density_of_states_microvolt_per_K": {"300 K": [-470, -271, -81, 4], "600 K": [-524, -326, -129, 8], "900 K": [-414, -355, -159, 6]}, "seebeck_coefficient_by_axis_microvolt_per_K": {"a": {"300 K": [-476, -278, -89, -8], "600 K": [-536, -338, -143, -18], "900 K": [-427, -372, -178, -29]}, "b": {"300 K": [-479, -281, -93, -13], "600 K": [-542, -344, -150, -30], "900 K": [-432, -381, -188, -52]}, "c": {"300 K": [null, -347, -146, -22], "600 K": [-598, -410, -207, null], "900 K": [794, null, null, null]}}, "conductivity_over_relaxation_time_1e18_per_ohm_m_s": {"300 K": [0.066, 0.65, 6.0, 30], "600 K": [0.059, 0.59, 5.5, 29], "900 K": [0.066, 0.53, 5.0, 29]}, "conductivity_over_relaxation_time_by_axis_1e18_per_ohm_m_s": {"a": {"300 K": [0.12, 1.2, 11, 50], "600 K": [0.11, 1.1, 10, 49], "900 K": [0.12, 0.97, 9.1, 47]}, "b": {"300 K": [0.074, 0.73, 6.9, 40], "600 K": [0.068, 0.68, 6.4, 39], "900 K": [0.078, 0.62, 5.9, 38]}, "c": {"300 K": [null, 3.4e-05, 0.00052, 0.0082], "600 K": [5.3e-06, 5.3e-05, 0.00064, null], "900 K": [7.4e-05, 8e-05, 0.00082, null]}}, "undoped_seebeck_coefficient_microvolt_per_K": {"600 K": 38, "900 K": 37}, "undoped_seebeck_coefficient_with_scattering_by_density_of_states_microvolt_per_K": {"600 K": 62, "900 K": 29}, "undoped_seebeck_coefficient_by_axis_microvolt_per_K": {"a": {"600 K": 30, "900 K": 33}, "b": {"600 K": 49, "900 K": 39}, "c": {"600 K": 1160, "900 K": 857}}, "undoped_conductivity_over_relaxation_time_1e18_per_ohm_m_s": {"600 K": 0.0015, "900 K": 0.04}, "undoped_conductivity_over_relaxation_time_by_axis_1e18_per_ohm_m_s": {"a": {"600 K": 0.0028, "900 K": 0.073}, "b": {"600 K": 0.0018, "900 K": 0.048}, "c": {"600 K": 2.4e-06, "900 K": 0.00021}}, "undoped_carriers_of_each_sign_per_cm3": {"600 K": 1.2e+16, "900 K": 3.6e+17}, "fermi_level_above_the_conduction_band_bottom_eV": {"300 K": [-0.09, -0.03, 0.07, 0.46], "600 K": [-0.22, -0.1, 0.05, 0.45], "900 K": [-0.36, -0.19, 0.01, 0.44]}, "conductivity_mass_in_electron_masses": {"300 K": [0.43, 0.43, 0.47, 0.94], "600 K": [0.48, 0.48, 0.51, 0.96], "900 K": [0.53, 0.53, 0.56, 0.99]}, "seebeck_mass_in_electron_masses": {"300 K": [0.88, 0.86, 0.69, 0.35], "600 K": [0.71, 0.7, 0.63, 0.38], "900 K": [0.63, 0.63, 0.59, 0.44]}, "highest_power_factor_over_relaxation_time_1e10_W_per_m_K2_s": {"300 K": 6.7, "600 K": 12, "900 K": 17}, "doping_at_that_power_factor_per_cm3": {"300 K": 4e+19, "600 K": 7e+19, "900 K": 1e+20}, "seebeck_coefficient_at_that_power_factor_microvolt_per_K": {"300 K": -171, "600 K": -174, "900 K": -176}, "gap_of_these_bands_eV": 0.9}, "structure": {"origin_choice": 2, "cell": {"a": 3.354, "b": 3.913, "c": 8.333}, "sites": [["Ti", "2a", 0.25, 0.25, 0.0903], ["N", "2b", 0.25, 0.75, 0.041], ["Br", "2b", 0.25, 0.75, 0.6718]], "relaxed_in": "r²SCAN+rVV10", "starting_structure": "a measured one from the Crystallography Open Database"}, "ground_state": {"method": "r²SCAN+rVV10", "program": "dft", "energy_above_hull_meV_per_atom": 0, "magnetic_order": "none"}, "notes_on_the_results": {"notes": ["The undoped crystal's own electrons and holes change the coefficient by 10 μV/K or more up to 10¹⁸ per cm³ at 900 K, and the second set's often at heavier doping and lower temperature too. Those values hang on the gap, and on giving electrons and holes the same relaxation time. r²SCAN usually makes a gap too narrow. HSE06 gives these bands a gap of 1.61 eV.", "The bands have a gap of 0.90 eV, against a gap of 0.90 eV without spin–orbit coupling.", "Within 0.3 eV of their bottom, the conduction bands have minima at the zone-boundary point k = (0, 0, 0.5) (one valley). Here k is in the reciprocal axes of the conventional cell. Valleys with a barrier of under 15 meV between them count as one. Where two bands cross, the interpolation can make the crossing look like a valley.", "The sums count the calculated bands' states within 1.2 eV of the band edges, with BoltzTraP2's limit on the Fermi function's argument (fd._FD_XMAX) set to 60. For the second set, our script finds the mean squared velocity at each energy in bins of 0.005 meV, on up to eight randomly shifted k-meshes.", "BoltzTraP2 interpolated the bands from 317 k-points that symmetry leaves distinct, and misses further points near the edges by about 1 meV. The crystal's lattice planes lie up to 8.3 Å apart, so each k-point near a band edge was put on a line of 12 across the zone, at right angles to those planes. As a check, the sums were repeated with lines of half as many, and with a Fourier series that is smoother from one line to the next, each time with other random shifts. That changes the given tables of Seebeck coefficients and conductivities by 5% or less, with a coefficient's size taken as at least 86 μV/K and at most 500. Any that it changes by over 5%, or doesn't give, is null, as is an axis's coefficient wherever its conductivity is. So is any mass or power factor that rests on one, or itself changes by over 10%, or whose best doping isn't settled.", "The undoped values hang on the gap, and the coefficient above all on the assumption that electrons and holes have the same relaxation time. At 600 K they hold only for a perfect crystal, since a real one's defects can outnumber so few carriers. At 300 K so few carriers cross the gap that they aren't given.", "The values without an axis are for grains of all orientations side by side. It can conduct under 5% as well along c as it does at best, so the coefficient there is of little use, and a few carriers of the other sign can set it.", "The remaining notes are on the crystal's structure and ground state.", "At its size, the gap in r²SCAN+rVV10 is typically 20 to 40% too narrow, by our tests, and can be under half the real one."]}, "run_times": {"this_property": ["r²SCAN single point, 2 runs (6 atoms): 5 s (336 k-points) and 7 s (80 k-points) on 4 vCPUs.", "r²SCAN single point with band energies, 2 runs (6 atoms, 210 k-points): 4 s (bands at 12 k-points) and 13 s (bands at 219 k-points) on 4 vCPUs.", "r²SCAN+SOC single point with band energies, 3 runs (6 atoms, 168 k-points): from 6 s (bands at 72 k-points) to 15 s (bands at 66 k-points) on 16 vCPUs (Intel Xeon), summing to 28 s.", "r²SCAN+SOC single point with band energies (6 atoms, 168 k-points, bands at 14 k-points): 14 s on 4 vCPUs (Intel Xeon).", "r²SCAN+SOC single point with band energies (6 atoms, 168 k-points, bands at 127 k-points): 39 s on 4 vCPUs (Intel Xeon).", "BoltzTraP2, band interpolation and Boltzmann transport, 3 runs (6 atoms, 6 bands): from 19 s to 40 s (both of those: 317 irreducible k-points) on 4 vCPUs (AMD EPYC), summing to 85 s.", "BoltzTraP2, band interpolation and search for valleys (6 atoms, 6 bands, 196 irreducible k-points): 12 s on 4 vCPUs (AMD EPYC).", "Together these used 19 vCPU-minutes."]}}